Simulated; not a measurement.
{"formula": "Cs2MgVF6", "space_group": "Fm-3m", "property": "magnetic ordering temperature, exchange couplings and magnons", "method": {"name": "r²SCAN+U (U = 1 eV on V) fit to collinear orders' energies, with a classical Monte Carlo", "program": "The DFT code and UppASD 6.0.2", "known_error": "On oxides and fluorides with a U it was mostly too low, and came within a quarter of the measured ordering temperature for 7 of 9 in our first test but only 1 of 11 in a second, where it gave 0.1 to 2 times the measured one, and it was far too high for a ferromagnetic iodide."}, "notes": ["These values belong to the calculated collinear order, which may well not be the real one, and another order would have others.", "The couplings are from the energies of collinear orders, with the relaxed crystal held. 10 runs were made, in cells of up to 40 atoms. The k-meshes have 16 to 36 points.", "The model leaves out anisotropy, which can hold a collinear order against a small gain.", "The Curie–Weiss temperature is much rougher than an ordering temperature, and can have the wrong sign where couplings compete.", "A coupling's neighbours are the number of such pairs that an atom of its first site has, on average.", "With the same couplings, quantum spins S would have mean-field and Curie–Weiss temperatures (S + 1)/S times as large as these classical ones.", "With a U the couplings and magnons may still be too strong. Classical spins order too low, which can hide that in the temperature.", "The remaining notes are on the crystal's structure and ground state.", "In our tests on five chlorides and bromides, the gap in r²SCAN with a U was up to 1.5 eV too narrow. We have tested no fluoride, whose gap may be several eV too narrow.", "r²SCAN+U can choose the wrong magnetic order, or give one to a crystal that really has none."], "caution": "Some of these results are doubtful; see the notes after them.", "structure": {"cell": {"a": 8.464}, "sites": [["Cs", "8c", 0.25, 0.25, 0.25], ["Mg", "4a", 0, 0, 0], ["V", "4b", 0.5, 0.5, 0.5], ["F", "24e", 0.2445, 0, 0]], "relaxed_in": "r²SCAN+U (U = 1 eV on V)", "starting_structure": "a calculated one from the Alexandria database"}, "values": {"curie_temperature_K": null, "mean_field_temperature_K": null, "curie_weiss_temperature_K": -0.71, "model_keeps_the_order": false, "magnon_bandwidth_meV": null, "mean_spins_with_what_they_induce_μB": {"V": 3.0}, "chief_couplings": [{"pair": "V–V", "distance_Å": 5.99, "neighbours": 12, "J_meV": -0.02}, {"pair": "V–V", "distance_Å": 8.46, "neighbours": 6, "J_meV": 0.0}]}, "ground_state": {"method": "r²SCAN+U", "program": "dft", "energy_above_hull_meV_per_atom": 26, "magnetic_order": "ferromagnetic", "kind_of_order_is_decided_in_this_method": false}, "notes_on_the_results": {"notes": ["They are fitted to E = −Σ J e·e over pairs of unit vectors, so a positive J favours parallel spins. There are 2 couplings, out to 8.5 Å, which take in those of longer bonds. The fit misses the energies by 0.00 meV per spin, where those energies span 0.12 meV per spin. One of the orders lies 0.12 meV per spin below the calculated order.", "All of one atom's couplings add up to: V −0.18 meV.", "Cooled in UppASD, the model ends in another collinear order, 0.12 meV per spin below this order. In that state the V–V pairs at 5.99 Å that are parallel in this order have a mean cosine of −0.33, and the V–V pairs at 8.46 Å that are parallel in this order have a mean cosine of +0.33.", "In a classical Monte Carlo (UppASD) the cooled state orders at 0.08 K, against 0.23 K in mean field. Since that state isn't the collinear order that was calculated, neither of its temperatures is given as a value.", "The remaining notes are on the crystal's structure and ground state.", "Another structure of this formula, one built by analogy with a form of Cs₂NaVF₆, in space group R-3m, lies 21 meV per atom below the crystal.", "The magnetic order is undecided, since the lowest states are too close to rank with confidence.", "The gap depends on the order: in r²SCAN+U and on the same k-points, another state, with opposed spins and no net moment, has a gap that is 0.08 eV wider."]}, "run_times": {"this_property": ["r²SCAN+U single point, 6 runs (spin-polarised): from 6 s (20 atoms, 32 k-points) to 14 s (40 atoms, 16 k-points) on 4 vCPUs (AMD EPYC), summing to 58 s.", "r²SCAN+U single point, 4 runs (40 atoms, 16 k-points, spin-polarised): 6 to 19 s each on 16 vCPUs, summing to 46 s.", "UppASD, classical Heisenberg Monte Carlo temperature scan with the model's ground state (1 spin and 9 couplings per cell, supercells of some thousands of spins): 34 s on 16 vCPUs (AMD EPYC).", "Together these used 25 vCPU-minutes."]}}